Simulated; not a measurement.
{"material": "amorphous Zn₄₈Sn₃₅Ga₁₇ oxide", "nominal_atomic_percent": {"Ga": 6.98, "O": 58.93, "Sn": 14.37, "Zn": 19.71}, "how_its_cells_were_made": "The learned potential PET-MAD-S 1.6 cooled 6 melts of about 100 atoms (starting temperature 3300 to 3700 K) at 73 to 82 K/ps, with its pressure corrected to DFT's, to 45% of their starting temperature, and then to 300 K in a few ps. VASP, in r²SCAN+rVV10 without spin, then relaxed each glass's atoms and volume at 0 K. Springs kept the hot anions from pairing. So fast a quench leaves more disorder than a real glass has, and the composition may really crystallise or unmix.", "cell": "Number 6 of 6. One cell's values scatter about the glass's.", "atoms_in_the_cell": {"Ga": 8, "O": 60, "Sn": 14, "Zn": 20}, "structure": {"method": "A learned potential's quench, last relaxed in r²SCAN+rVV10 by our DFT code.", "cubic_cell_side_angstrom": 10.79, "positions_angstrom": {"Ga": [[4.41, 4.36, 8.26], [1.95, 7.53, 0.01], [0.8, 8.85, 7.74], [1.32, 3.52, 5.95], [9.36, 9.56, 5.11], [2.41, 10.13, 2.43], [3.37, 1.69, 4.65], [8.74, 7.54, 2.59]], "O": [[9.02, 4.54, 10.76], [7.02, 10.11, 1.22], [10.73, 10.42, 8.28], [3.16, 2.85, 7.75], [9.06, 9.28, 3.28], [6.27, 0.43, 6.79], [1.12, 0.24, 1.34], [8.1, 7.5, 8.95], [2.92, 3.44, 5.04], [10.05, 6.32, 2.64], [4.03, 3.74, 9.99], [5.04, 1.61, 4.09], [2.76, 2.65, 1.29], [3.98, 10.62, 1.5], [0.18, 3.69, 1.72], [1.94, 8.44, 1.65], [8.19, 7.42, 0.8], [6.83, 6.16, 6.27], [4.49, 6.7, 4.49], [0.64, 2.22, 7.09], [2.41, 8.24, 7.02], [9.14, 0.61, 5.78], [7.6, 1.15, 3.55], [2.33, 5.95, 1.45], [1.11, 5.06, 6.93], [1.27, 4.18, 9.63], [10.59, 7.31, 7.65], [2.06, 0.95, 3.62], [9.05, 5.17, 8.2], [6.18, 5.67, 0.75], [5.07, 8.59, 6.82], [5.87, 8.58, 9.89], [10.12, 1.26, 3.05], [8.06, 8.58, 6.04], [7.64, 10.43, 9.03], [5.82, 4.45, 3.85], [1.46, 8.92, 9.64], [5.72, 2.27, 0.97], [9.56, 9.93, 0.39], [3.4, 6.87, 9.79], [7.94, 2.26, 8.69], [2.48, 0.81, 9.74], [7.29, 6.85, 3.61], [8.43, 1.79, 0.77], [3.93, 5.69, 7.09], [8.03, 3.38, 5.83], [3.41, 0.57, 6.21], [8.3, 3.74, 3.27], [5.49, 3.35, 7.04], [0.06, 3.41, 4.59], [2.97, 9.11, 3.91], [9.32, 5.97, 5.35], [0.36, 6.57, 10.37], [1.77, 6.26, 4.34], [5.95, 9.41, 4.1], [6.38, 4.83, 9.07], [0.07, 1.76, 10.03], [5.15, 1.0, 9.37], [0.27, 9.48, 5.81], [4.68, 7.63, 1.98]], "Sn": [[1.59, 2.38, 8.87], [8.68, 6.89, 7.04], [0.51, 10.56, 10.26], [1.06, 2.05, 2.26], [6.1, 7.81, 5.23], [4.72, 1.54, 7.45], [2.92, 7.24, 3.04], [7.64, 5.02, 4.69], [7.81, 9.03, 10.42], [3.97, 1.39, 0.25], [9.1, 2.28, 4.52], [7.74, 5.91, 10.15], [0.2, 5.56, 8.66], [8.68, 0.19, 2.02]], "Zn": [[6.17, 2.61, 2.91], [3.35, 9.44, 5.76], [0.26, 5.57, 1.22], [6.99, 1.26, 10.23], [6.28, 0.35, 4.83], [8.17, 0.76, 7.5], [2.24, 6.48, 6.17], [4.93, 7.24, 0.09], [3.97, 7.47, 8.07], [0.29, 0.47, 6.52], [5.43, 9.5, 2.22], [9.29, 2.77, 9.91], [5.74, 3.95, 0.03], [5.72, 6.06, 2.63], [0.02, 5.46, 4.2], [9.04, 3.52, 1.59], [6.04, 9.61, 8.18], [4.43, 4.76, 5.29], [7.38, 3.79, 7.65], [2.67, 4.43, 0.38]]}}, "density": {"method": "The volume that VASP's r²SCAN+rVV10 gave after the learned potential's quench.", "known_error": "It was 4% from the measured density (root mean square) in 45 oxide glasses and dense films.", "g_per_cm3": 5.93}, "thermal_conductivity": {"method": "Calculated by the harmonic theory of Allen and Feldman, in r²SCAN+rVV10 without spin, by our plane-wave PAW DFT code. That relaxed the cell's atoms again at its volume, to 0.003 eV/Å, and found its force constants by perturbation theory, at 500 eV and Γ. They were interpolated to 4×4×4 wavevectors, with the long-ranged forces of the Born charges. A mode's diffusivity sums its couplings to the others by the heat flux, and we gave that sum's delta function a Gaussian's standard deviation of 0.98 meV, which is four spacings of the lower half of the modes. The modes have Bose–Einstein statistics, and the structure is frozen at every temperature. Anharmonicity, the long free paths of sound waves, any electrons' heat and a film's interfaces are left out.", "known_error": "It usually reads low, and it failed its check on films. For about 55 bulk oxide glasses at room temperature, it gave a median 0.8 of the measured value, and 0.65 to 1.1 for eight in ten. About a quarter of those were measured as diffusivities, which we multiplied by our own heat capacities. For 19 oxide and nitride films the median was 0.8 too, but that range was 0.5 to 1.6, and it predicted the changes between one laboratory's films no better than assuming none. In–Zn and In–Ga–Zn oxides read 0.45 to 0.75, and no oxide of Hf or Zr could be checked. Other temperatures are nearly unchecked, and the cold values can be much lower still, as Si₃N₄'s was at 100 K.", "at_300_k_w_per_m_k": 0.815, "along_x_y_and_z_at_300_k_w_per_m_k": [0.7, 0.834, 0.911], "by_temperature_w_per_m_k": {"100 K": 0.469, "150 K": 0.611, "200 K": 0.705, "250 K": 0.77, "300 K": 0.815, "400 K": 0.87, "500 K": 0.9, "600 K": 0.917}}, "dielectric_response": {"method": "Perturbation theory in r²SCAN+rVV10 by our DFT code, on a shifted 2×2×2 mesh, with the ions' part from the harmonic modes at Γ. One soft mode can dominate that part in a cell.", "known_error": "These weren't themselves checked against measurements. In 356 oxide cells both constants were a median 2% above those of a method in VASP, whose static constant erred by about 25% against measured oxides. That one was 1.6 to 1.8 times too high for five of nine films with much La or Zr, and only 0.4 to 0.6 of the four highest measured constants, those of Nb₂O₅, SrTa₂O₆, LaLuO₃ and a bismuth borate.", "electronic_dielectric_constant": 4.07, "static_dielectric_constant": 13.8, "mean_born_charges_e": {"Ga": 2.98, "O": -2.04, "Sn": 3.95, "Zn": 2.16}}, "run_times": ["r²SCAN+rVV10 relaxation, perturbation theory with a field and Allen–Feldman sums in our DFT code (102 atoms): 783 s on 16 vCPUs (AMD EPYC)."]}